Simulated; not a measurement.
{"formula": "Y2O3", "space_group": "Ia-3", "property": "a dopant's or impurity's charge states, levels and formation energy", "of": {"defect": "K on Y's site", "site": ["Y", "8a", 0, 0, 0]}, "series": ["Guests on Y's site in Y2O3 (Ia-3)", "K on Y's site in different crystals"], "results": {"r²SCAN": {"method": {"name": "r²SCAN supercell at one k-point, searched from several starting structures in PBEsol, corrected for its size, and set against HSE06's band edges, with the energies of the states that are stable or nearly so from a larger supercell of 160 atoms", "program": "VASP 6.6.1 for the supercells and the alignment of the band edges, and our DFT code for the host's permittivities, gap in HSE06 and competing phases, with our own scripts for the search, the relaxations and the size correction", "known_error": "As it's run here, against 16 measured levels of s and p elements on a site (12 in Si or Ge), this method was 0.09 eV off on average, or 7% of the gap (34% at worst), where guessing mid-gap is 31% off. That passed our mark. It gave no value for 2 more. The tests of the method as it's run here weren't blind: the calculation, and our rules for which values count, were refined after results on those cases had been seen, though nothing was fitted to them. Localised holes have come out as much as 0.8 eV too deep, which for Zn in Ga₂O₃ was 108% of the measured depth. Formation energies were checked only for 8 interstitial 3d metals in Si, and were 0.43 eV (16%) from measured ones on average, and mostly too low.", "formation_energies": "They are VASP's, all raised by 0.01 eV, which is our DFT code's difference from it on single points at a charge of −2, each with its own elements. That is because VASP's PAW files here are lighter."}, "values": {"host_band_gap_in_HSE06_eV": 5.65, "stable_charges": [0, -1, -2], "further_charges_may_be_stable": true, "transition_levels": [{"charges": "0/-1", "above_valence_band_eV": null, "below_conduction_band_eV": null}, {"charges": "-1/-2", "rests_on": "the carrier's orbital in the distorted cell without it, which avoids self-interaction", "above_valence_band_eV": 1.5, "below_conduction_band_eV": 4.15, "kind": "hole localised at the defect"}], "formation_energy_with_fermi_level_at_valence_band_top_eV": {"0": null, "-1": 4.88, "-2": 6.39}, "formation_energy_with_fermi_level_in_mid_gap_eV": 0.74, "growth_for_these_energies": {"favours_the_defect": "most", "chemical_potentials_from_elements_at_0_K_eV": {"K": -1.83, "Y": -8.04}, "in_equilibrium_with": ["O₂ gas at 1000 K and 1 bar", "solid KYO₂ from the Materials Project"]}, "unpaired_electrons": {"-1": 1, "-2": 0}, "capture_of_a_carrier": {"charge_before": -1, "captures": "electron", "zero_phonon_line_eV": 4.15, "relaxation_energy_eV": 1.12, "mean_phonon_energy_meV": 49, "huang_rhys_factor": 22.7, "classical_barrier_to_nonradiative_capture_eV": 2.06, "emission_peak_if_radiative_eV": 3.03, "emission_width_at_300_K_eV": 0.64}}, "bader_charges": {"method": "Bader's partition of r²SCAN's density in our DFT code, on VASP's structures and spins, in units of e. They are usually much smaller than formal charges.", "by_the_cell's_charge": {"−2": {"guest": 0.79, "atom_that_it_replaces": 2.22, "nearest_neighbours": [{"element": "O", "count": 6, "mean_charge": -1.45, "in_the_perfect_crystal": -1.47}]}}}, "second_code": {"method": "Our DFT code repeated the stable states in r²SCAN as single points on VASP's structures and spins, with its own PAW files and its own energies of the elements. It then searched each for a lower electronic state, with the spin free and the atoms held. The structures, the band edges, any change in a larger supercell and any hydrogen-like estimate are taken from the first calculation, so those aren't checked. For a localised carrier only the closed shell at its structure was repeated, since its energy is taken from that.", "levels_above_valence_band": {"(−1/−2)": {"VASP_eV": 1.5, "dft_eV": 1.5, "difference_as_percent_of_the_gap": -0.1}}, "formation_energy_from_the_elements_in_mid_gap": {"VASP_eV": 6.93, "dft_eV": 6.94, "difference_as_percent": 0.1}, "search_by_charge": {"−2": "It found no state more than 0.05 eV lower."}}}, "HSE06": {"method": {"name": "HSE06 supercell at one k-point, with the atoms relaxed from where r²SCAN left them after a search in PBEsol, and also from where the other hybrid did, and corrected for its size, with r²SCAN's changes of energy in a larger supercell of 160 atoms", "program": "Our DFT code, after the semilocal runs in VASP 6.6.1, with our own scripts for the search, the relaxations and the size correction", "known_error": "As it's run here, against 18 measured levels of s and p elements on a site (13 in Si or Ge), this method was 0.08 eV off on average, or 9% of the gap (36% at worst), and mostly too high, where guessing mid-gap is 32% off. That passed our mark. The tests of the method as it's run here weren't blind: the calculation, and our rules for which values count, were refined after results on those cases had been seen, though nothing was fitted to them. It usually binds a localised hole less deeply than the study in r²SCAN does."}, "values": {"host_band_gap_eV": 5.65, "stable_charges": [1, -1, -2], "transition_levels": [{"charges": "+1/-1", "above_valence_band_eV": 0.93, "below_conduction_band_eV": 4.72}, {"charges": "-1/-2", "above_valence_band_eV": 1.11, "below_conduction_band_eV": 4.54}]}}, "DD-RSH-CAM": {"method": {"name": "DD-RSH-CAM supercell at one k-point, with the atoms relaxed from where r²SCAN left them after a search in PBEsol, and also from where the other hybrid did, and from its own state with a further hole, and corrected for its size, with r²SCAN's changes of energy in a larger supercell of 160 atoms", "program": "Our DFT code, after the semilocal runs in VASP 6.6.1, with our own scripts for the search, the relaxations and the size correction", "known_error": "As it's run here, against 16 measured levels of s and p elements on a site (13 in Si or Ge), this method was 0.10 eV off on average, or 10% of the gap (42% at worst), and mostly too high, where guessing mid-gap is 31% off. That passed our mark. It gave no value for 2 more. The tests of the method as it's run here weren't blind: the calculation, and our rules for which values count, were refined after results on those cases had been seen, though nothing was fitted to them. Localised holes have come out over 1 eV too deep, which for Li in MgO is over 150% of the measured depth."}, "values": {"host_band_gap_eV": 7.08, "stable_charges": [2, 1, 0, -1, -2], "further_charges_may_be_stable": true, "transition_levels": [{"charges": "+2/+1", "above_valence_band_eV": 1.47, "below_conduction_band_eV": 5.61}, {"charges": "+1/0", "above_valence_band_eV": 2.0, "below_conduction_band_eV": 5.08}, {"charges": "0/-1", "above_valence_band_eV": 2.24, "below_conduction_band_eV": 4.84}, {"charges": "-1/-2", "above_valence_band_eV": 2.46, "below_conduction_band_eV": 4.62}], "capture_of_a_carrier": {"charge_before": -1, "captures": "electron", "zero_phonon_line_eV": 4.62, "relaxation_energy_eV": 1.42, "mean_phonon_energy_meV": 48, "huang_rhys_factor": 29.6, "classical_barrier_to_nonradiative_capture_eV": 1.81, "emission_peak_if_radiative_eV": 3.2, "emission_width_at_300_K_eV": 0.72}}}}, "agreement": "The functionals r²SCAN, HSE06 and DD-RSH-CAM agree that this defect can turn negative (an acceptor level), but not on whether it can also turn positive (a donor level): in r²SCAN it is stable at a charge of 0, −1 and −2; in HSE06 at +1, −1 and −2; in DD-RSH-CAM at +2, +1, 0, −1 and −2. A level counts here however deep it is, and needn't dope the crystal. In r²SCAN a state at a disputed charge isn't counted, so that difference may not be real. Further charges may be stable in r²SCAN and DD-RSH-CAM. The one level that can be compared is (−1/−2): r²SCAN, HSE06 and DD-RSH-CAM put it 27%, 20% and 35% of the way up their gaps, and differ by 15% of the gap. Levels that aren't settled in r²SCAN are left out of this comparison, and may differ more. These results aren't independent: the hybrids start from r²SCAN's structures and spins, from each other's, or from their own with a further hole, and try no other charge, and r²SCAN takes HSE06's band edges. At a charge of +1 their spins differ, with a net moment of 1 μB in HSE06 and 3 μB in DD-RSH-CAM. At a charge of 0 their spins differ, with a net moment of 0 μB in HSE06 and 2 μB in DD-RSH-CAM.", "formation_energy_from_the_elements_in_mid_gap": {"about": "The guest comes from its element at 0 K, and any atom that it replaces returns to its own, so no compound limits their chemical potentials. The Fermi level is in the middle of HSE06's gap, and each method has its own lowest charge there. The elements have r²SCAN's structures and magnetic orders in each method, but for weak moments and moves worth under 0.05 eV, and any change that r²SCAN found in a larger supercell is added in each, unless the notes on HSE06 say otherwise. Unless it's noted otherwise, the r²SCAN and rev-vdW-DF2 values are VASP's, shifted by our DFT code's difference from it on single points in r²SCAN. The HSE06 value comes from the same code and supercells as its levels, with no dispersion forces. The rev-vdW-DF2 value comes from single points in VASP on r²SCAN's structures and spins, at each charge within 0.5 eV of the lowest in r²SCAN. HSE06's and rev-vdW-DF2's formation energies haven't been checked against measurements. HSE06's value rests on elemental Y, and a hybrid is poorly suited to a metal with partly filled d bands.", "r²SCAN": {"program": "VASP, shifted towards our DFT code", "charge": -2, "energy_eV": 6.94}, "HSE06": {"program": "our DFT code", "charge": -2, "energy_eV": 7.06, "by_charge_with_fermi_level_at_valence_band_top_eV": {"+1": 9.74, "−1": 11.6, "−2": 12.71}}, "rev-vdW-DF2": {"program": "VASP, shifted towards our DFT code", "charge": -2, "energy_eV": 6.42}, "agreement": {"on_the_sign": "they agree", "spread_eV": 0.64, "spread_as_percent_of_the_mean_size": 9}}, "explaining_quantities": {"about": "These are for the first supercell, and the charges that came out stable, except those whose energy is only an estimate. Each functional relaxes from the last one's structure, and stops once it's predicted to gain under 8 meV more (16 in r²SCAN, after its first step), so distances may be a few hundredths of an Å off its own minimum, or still the last one's. One k-point can split bonds that should be equal, by as much as 6% for a soft centre in a narrow gap, and so a splitting of that size doesn't show a real distortion. A guest's move off its site may be false too. Orbitals are Kohn–Sham ones at the supercell's one k-point, which misses the band edges, and count from that functional's own valence-band top with no correction for the cell's charge, so they aren't transition levels. The nearest atoms needn't all be bonded.", "host_band_edges_on_r²SCAN's_structure_with_the_mean_potentials_aligned": {"r²SCAN": {"valence_band_top_eV": 0.0, "conduction_band_bottom_eV": 4.67}, "HSE06": {"valence_band_top_eV": -0.74, "conduction_band_bottom_eV": 4.92}}, "host_static_permittivity_in_r²SCAN_principal_values": [12.8, 12.8, 12.8], "r²SCAN": {"moments_and_shares": "within VASP's atomic spheres", "nearest_atoms_of_the_replaced_atom_Å": {"O": [2.28, 2.28, 2.28, 2.28, 2.28, 2.28]}, "by_charge": {"-1": {"nearest_atoms_Å": {"O": [2.56, 2.56, 2.57, 2.57, 2.58, 2.61]}, "guest_off_its_site_Å": 0.01, "largest_move_of_a_host_atom_Å": 0.35, "percent_of_the_trapped_carrier_on_the_guest": 2}, "-2": {"no_atom_moved_in_this_functional": true, "nearest_atoms_Å": {"O": [2.58, 2.58, 2.58, 2.58, 2.58, 2.58]}, "guest_off_its_site_Å": 0.01, "largest_move_of_a_host_atom_Å": 0.31, "the_cell's_moment_μB": 0, "highest_filled_orbital": {"eV": 0.24, "percent_on_the_guest": 1}, "lowest_empty_orbital": {"eV": 5.14, "percent_on_the_guest": 1}}}}, "HSE06": {"moments_and_shares": "Hirshfeld's and Voronoi's, in our DFT code", "nearest_atoms_of_the_replaced_atom_Å": {"O": [2.28, 2.28, 2.28, 2.28, 2.28, 2.28]}, "by_charge": {"+1": {"nearest_atoms_Å": {"O": [2.42, 2.44, 2.52, 2.54, 2.72, 2.79]}, "guest_off_its_site_Å": 0.78, "largest_move_of_a_host_atom_Å": 1.9, "the_cell's_moment_μB": 1, "moment_on_the_guest_μB": 0.01, "highest_filled_orbital": {"eV": 0.15, "percent_on_the_guest": 0}, "lowest_empty_orbital": {"eV": 2.47, "percent_on_the_guest": 2}}, "-1": {"nearest_atoms_Å": {"O": [2.56, 2.57, 2.58, 2.58, 2.59, 2.63]}, "guest_off_its_site_Å": 0.03, "largest_move_of_a_host_atom_Å": 0.37, "the_cell's_moment_μB": 1, "moment_on_the_guest_μB": 0.01, "highest_filled_orbital": {"eV": 0.16, "percent_on_the_guest": 1}, "lowest_empty_orbital": {"eV": 1.78, "percent_on_the_guest": 2}}, "-2": {"nearest_atoms_Å": {"O": [2.58, 2.58, 2.58, 2.58, 2.58, 2.59]}, "guest_off_its_site_Å": 0.0, "largest_move_of_a_host_atom_Å": 0.31, "the_cell's_moment_μB": 0, "highest_filled_orbital": {"eV": 0.19, "percent_on_the_guest": 1}, "lowest_empty_orbital": {"eV": 6.16, "percent_on_the_guest": 1}}}}, "DD-RSH-CAM": {"moments_and_shares": "Hirshfeld's and Voronoi's, in our DFT code", "nearest_atoms_of_the_replaced_atom_Å": {"O": [2.28, 2.28, 2.28, 2.28, 2.28, 2.28]}, "by_charge": {"+2": {"nearest_atoms_Å": {"O": [2.51, 2.51, 2.55, 2.59, 2.62, 2.62]}, "guest_off_its_site_Å": 0.14, "largest_move_of_a_host_atom_Å": 0.34, "the_cell's_moment_μB": 4, "moment_on_the_guest_μB": 0.06, "highest_filled_orbital": {"eV": -0.04, "percent_on_the_guest": 0}, "lowest_empty_orbital": {"eV": 3.81, "percent_on_the_guest": 3}}, "+1": {"nearest_atoms_Å": {"O": [2.51, 2.51, 2.52, 2.64, 2.64, 2.65]}, "guest_off_its_site_Å": 0.2, "largest_move_of_a_host_atom_Å": 0.33, "the_cell's_moment_μB": 3, "moment_on_the_guest_μB": 0.04, "highest_filled_orbital": {"eV": 0.0, "percent_on_the_guest": 0}, "lowest_empty_orbital": {"eV": 4.08, "percent_on_the_guest": 3}}, "0": {"nearest_atoms_Å": {"O": [2.52, 2.54, 2.57, 2.59, 2.63, 2.64]}, "guest_off_its_site_Å": 0.13, "largest_move_of_a_host_atom_Å": 0.34, "the_cell's_moment_μB": 2, "moment_on_the_guest_μB": 0.03, "highest_filled_orbital": {"eV": 0.12, "percent_on_the_guest": 1}, "lowest_empty_orbital": {"eV": 4.16, "percent_on_the_guest": 3}}, "-1": {"nearest_atoms_Å": {"O": [2.55, 2.58, 2.59, 2.59, 2.6, 2.63]}, "guest_off_its_site_Å": 0.06, "largest_move_of_a_host_atom_Å": 0.34, "the_cell's_moment_μB": 1, "moment_on_the_guest_μB": 0.01, "highest_filled_orbital": {"eV": 0.17, "percent_on_the_guest": 1}, "lowest_empty_orbital": {"eV": 4.23, "percent_on_the_guest": 3}}, "-2": {"nearest_atoms_Å": {"O": [2.59, 2.59, 2.59, 2.59, 2.59, 2.59]}, "guest_off_its_site_Å": 0.0, "largest_move_of_a_host_atom_Å": 0.32, "the_cell's_moment_μB": 0, "highest_filled_orbital": {"eV": 0.24, "percent_on_the_guest": 1}, "lowest_empty_orbital": {"eV": 7.62, "percent_on_the_guest": 1}}}}}, "structure": {"host": {"relaxed_in": "r²SCAN", "relaxed_by": "our DFT code", "cell": {"a": 10.609}, "sites": [["Y", "8a", 0, 0, 0], ["Y", "24d", 0.2826, 0, 0.25], ["O", "48e", 0.0983, 0.1408, 0.6299]], "starting_structure": "a measured one from the Crystallography Open Database"}, "defect_in_r²SCAN": {"supercell_vectors_Å": [[0.0, 0.0, -10.609], [0.0, 10.609, 0.0], [10.609, 0.0, 0.0]], "the_16_nearest_atoms_from_the_guest_by_charge_Å": {"-1": [["O", 1.48, -1.25, 1.66], ["O", -1.25, 1.66, 1.5], ["O", 1.23, -1.68, -1.5], ["O", 1.66, 1.5, -1.26], ["O", -1.68, -1.51, 1.23], ["O", -1.46, 1.28, -1.74], ["Y", 2.64, -2.33, 0.02], ["Y", -0.04, -2.66, 2.31], ["Y", -2.33, 0.01, 2.66], ["Y", 2.33, -0.05, -2.66], ["Y", -2.7, 2.34, 0.07], ["Y", 0.15, 2.73, -2.38], ["Y", 2.99, -0.05, 2.64], ["Y", -0.02, 2.64, 3.0], ["Y", 2.67, 2.98, -0.03], ["Y", 0.04, -2.68, -2.99]], "-2": [["O", 1.26, -1.68, -1.5], ["O", -1.5, 1.26, -1.68], ["O", -1.67, -1.5, 1.26], ["O", 1.68, 1.5, -1.25], ["O", -1.25, 1.68, 1.51], ["O", 1.51, -1.25, 1.68], ["Y", -2.65, 2.33, -0.02], ["Y", 0.03, 2.65, -2.32], ["Y", 2.34, -0.03, -2.64], ["Y", -2.32, 0.03, 2.66], ["Y", -0.02, -2.65, 2.34], ["Y", 2.66, -2.33, 0.04], ["Y", -2.99, 0.04, -2.65], ["Y", -2.65, -2.99, 0.04], ["Y", 0.04, -2.65, -2.99], ["Y", 2.66, 3.0, -0.03]]}}}, "notes": {"on all the methods": ["Charges from +2 to −2 were calculated, in a supercell of 80 atoms whose images lie 10.6 Å apart. There, at one mean-value k-point, away from Γ, VASP relaxed 118 defect structures with PBEsol, and then, with r²SCAN, the best at each charge that the defect held. A relaxation stops, often at its first step in the second functional, once it is predicted to gain under 4 meV more in the first or 8 meV in the second (16 after its first step), and that gain is counted. One that runs out of steps may have up to 50 meV left. The size correction (after Kumagai and Oba) uses a static permittivity of 12.8. Of the structures in PBEsol, 36 began from random distortions on the reported site, at charges of +2, +1, 0, −1 and −2. Where PBEsol left other forms near the best there, the lowest few were relaxed in r²SCAN too. That stage found no clearly lower state that is counted. Each of two sites of Y had its own search through the charges. The numbers here are for the site Y1, on which the defect costs least in PBEsol at a charge of −2.", "The levels on the other site are only for information, and are from r²SCAN's energies in the first supercell, counted from HSE06's valence-band top. On Y2 it costs 0.21 eV more in mid-gap, and has (0/−1) unsettled at 0.57 eV; (−1/−2) at 1.60 eV.", "Only the nearest neighbours are listed, so longer bonds may be left out.", "An element's sites are numbered in the order in which the structure lists them.", "Every value leaves out spin–orbit coupling, which in r²SCAN hardly changes the host's gap.", "The host was relaxed with its symmetry kept. On a coarser k-mesh that both codes took, VASP's gap with the supercell's PAW files differs from our DFT code's in HSE06 by −0.007 eV (−0.1%), and in DD-RSH-CAM by −0.018 eV (−0.3%).", "DD-RSH-CAM's share of exact exchange comes from the electronic permittivity in r²SCAN, and wasn't made self-consistent. Fitted to the screening in the random-phase approximation on r²SCAN's bands, its inverse range is 1.37 Å⁻¹.", "The search can still miss a lower structure. In 91 settled defects of a random sample, twelve further random starting structures at each charge that they held lowered the least energy at some Fermi level by over 0.1 eV in 11, in r²SCAN's first supercell. The median of those falls was 0.4 eV (17% of the gap), and the largest 1.9 eV. Counting unstable charges too, 27 of 424 states fell by over 0.1 eV. This record's values include no such further random structures.", "To scale any error here, 0.1 eV is 1.8% of this crystal's gap in HSE06. The tests and other runs of ours that the methods' notes cite mostly used earlier builds of the programs."], "on r²SCAN": ["Aligned by the mean electrostatic potential, HSE06's valence-band top lies 0.74 eV below r²SCAN's, and its conduction-band bottom 0.24 eV above r²SCAN's, whose gap is 4.67 eV with the supercell's settings. Unless it is said below, a deep level stays put while those edges move, so its depth changes by that edge's shift.", "With r²SCAN, VASP also relaxed the states that are stable or nearly so in a larger supercell, of 160 atoms whose images lie 15.0 Å apart, and corrected them likewise. That changed their energies by +0.01 eV at −1, 0.00 eV at −1 with the hole trapped and −0.03 eV at −2. The results include those changes, while the structures and the relaxation that follows a capture are the first cell's. Any other charge takes the change of the nearest one that was repeated without a trapped carrier. Counting from the valence-band top, the first cell alone gave (0/−1) not settled; (−1/−2) at 1.54 eV.", "The level (0/−1) isn't given: a further hole may well be held like the one before it, but this method can't show how deeply. At the level (−1/−2) the hole is localised on a single O (one with 1 K and 3 Y neighbours). Its energy is taken from the orbital that it empties, in the distorted cell with that orbital filled, since r²SCAN would spread it out, and moves with the valence-band top from r²SCAN to HSE06. It isn't known whether the defect can turn positive.", "At a charge of −2, it has 6 O at 2.58 Å, where Y had 6 O at 2.28 Å. At a charge of −1 the defect has the localised hole. 67% of its orbital is on one O, with 11% on another O nearby. The first O's 3 bonds to Y, of 2.16 to 2.28 Å, lengthen by between 0.09 and 0.15 Å, and its bond to K, of 2.58 Å, lengthens by 0.03 Å.", "At a charge of 0 it or the atoms near it can rearrange, but the best such structure that was found misses being stable by 0.32 eV where it comes nearest: it has 6 O at 2.46 to 2.70 Å, where Y had 6 O at 2.28 Å, and lies 0.6 Å off the site, and one O atom has moved 1.5 Å off its site, and two O have formed a bond of 1.50 Å.", "At a charge of −1 the defect can capture an electron from the conduction-band bottom, which frees 4.15 eV. The atoms then move, by 2.4 amu^½ Å in mass-weighted distance, and give 1.12 eV to phonons, so the emission peaks at 3.03 eV. Of that relaxation, 0.34 eV is the correction for the cell's size, mostly for the ions' polarisation beyond it. The motion and its forces are only those within the cell. By the forces that set off that motion, the phonons' mean energy is 49 meV, and so the Huang–Rhys factor is 23. That makes the band 0.55 eV wide at half its height in the cold, and 0.64 eV at 300 K. The two states' parabolas cross 2.1 eV up, which is the classical barrier to capture without light. Any error in HSE06's gap passes into these energies. Stiff modes rule the phonons' mean energy, so the Huang–Rhys factor is a lower bound. The electron is taken from its band's edge, though by this method it first traps itself in this crystal, by perhaps 0.41 eV, which would lower the zero-phonon line by as much. In our tests of an earlier version of this method in GaN, emission peaks were 0.15 to 0.9 eV too low, or 4 to 26% of its gap.", "These further numbers aren't settled. A state at a charge of +1 isn't counted, since this method can't put a further, loosely held hole on the same footing as the trapped first one. If it is counted, then by r²SCAN's own states, at +2, +1, 0, −1 and −2, without the trapped one, the metastable (0/−1) lies 0.13 eV above the valence-band top, and (+1/−1) lies 0.70 eV above the valence-band top.", "By this method a hole also traps itself in the perfect crystal, by 0.51 eV, so no more than the rest of its depth binds it to the defect.", "These numbers aren't settled, and are only for information. With the Fermi level at the valence-band top, the formation energy came out at 4.69 eV or less at a charge of 0. A bound isn't a run's energy, but that of the next charge with a weakly bound carrier added.", "O₂ is taken as no richer than at 1000 K and 1 bar, and all else is at 0 K. With the Fermi level less than 2.46 eV below the conduction-band bottom its energy is below zero, so it would form until it had pushed the Fermi level back.", "HSE06 often makes so wide a gap too narrow, by a few tenths of an eV or, in the widest, by over 2 eV, so levels may lie further from one edge or both than is given, and one just inside the true gap may be missed. The edges' error also passes into the formation energies of charged states, and of those with a shallow or localised carrier.", "The chemical potentials rest on energies at 0 K in r²SCAN, by our DFT code, of the elements, the host and any competing phases, each relaxed within its symmetry and searched for lower magnetic states in small cells. Those phases were picked from lists of known and predicted crystals by earlier calculations and learned potentials' estimates, so one may have been missed. Unmeasured cells that seem to be only the host with a little of the guest weren't counted."], "on HSE06": ["Our DFT code then relaxed the perfect cell and seven of the defect's structures in HSE06, on the same lattice. The perfect cell's atoms hardly moved. The valence-band top and the gap of 5.65 eV are HSE06's by our DFT code for the crystal's own cell, whose atoms were relaxed likewise, but on a k-mesh and with its symmetry kept. That hardly changed the gap.", "At each structure's end our DFT code searched for a lower electronic state, with the net spin free. The atoms were held in that search, so it can miss a state that is lower only once they have moved. For the states that count it found none more than 0.03 eV lower.", "At a charge of +2 the defect was also relaxed from the structure and spin that it first had in DD-RSH-CAM, which gave no clearly lower state that it holds tightly.", "With r²SCAN, VASP also relaxed the states that are stable or nearly so in a larger supercell, of 160 atoms whose images lie 15.0 Å apart, and corrected them likewise. That changed their energies by 0.00 eV at −1 and −0.03 eV at −2. HSE06 wasn't run in that cell, and its energies at those charges are given the same changes. Any other charge takes the change of the nearest one that was repeated without a trapped carrier. Where its own hole is spread and not trapped, that state takes the change of the one without it.", "As the Fermi level rises through the gap, the defect's charge goes from +1 to −1, then −2. (+1/−1) lies 0.93 eV above the valence-band top and 4.72 eV below the conduction-band bottom. It takes more than one electron at once (negative U), and there the charge 0 lies 0.44 eV higher. (−1/−2) lies 1.11 eV above the valence-band top and 4.54 eV below the conduction-band bottom.", "Counting from the valence-band top, the study from r²SCAN's energies, in the same gap, has (0/−1) not settled; (−1/−2) at 1.51 eV. That study's energy at a charge of −1 isn't plain r²SCAN's, whose self-interaction tends to spread a carrier. The trapped hole's energy is taken from its orbital, as calculated in the same structure without that carrier.", "At a charge of −2, it has 6 O at 2.58 Å, where Y had 6 O at 2.28 Å. At a charge of −1, with one unpaired electron and 75% of the atoms' spin on one O, it has 6 O at 2.56 to 2.63 Å, where Y had 6 O at 2.28 Å. At a charge of +1, with one unpaired electron and 90% of the atoms' spin on two O, it has 6 O at 2.42 to 2.79 Å, where Y had 6 O at 2.28 Å, and lies 0.8 Å off the site, and one O atom has moved 1.9 Å off its site, and two O have formed a bond of 1.32 Å.", "At a charge of 0 it can rearrange, but the best such structure that was found misses being stable by 0.44 eV where it comes nearest: it has 6 O at 2.46 to 2.72 Å, where Y had 6 O at 2.28 Å, and lies 0.5 Å off the site, and one O atom has moved 1.5 Å off its site, and two O have formed a bond of 1.49 Å.", "The defect's own relaxation in HSE06 gained 1.12 eV at +2, 0.20 eV at +1, 0.03 eV at 0, 0.01 eV at −1 and 0.00 eV at −2. With self-interaction taken out, the study in r²SCAN traps a hole 1.51 eV from the valence-band top, at a charge of −1. Methods can differ by half an eV or more on such a carrier, even on one structure.", "The following capture's numbers are only for information, and aren't settled, since one of its two states isn't counted as stable. At a charge of +1 the defect can capture an electron from the conduction-band bottom, which frees 4.28 eV. The atoms then move, by 3.6 amu^½ Å in mass-weighted distance, and give 1.57 eV to phonons, so the emission peaks at 2.72 eV. Of that relaxation, 0.35 eV is the correction for the cell's size, mostly for the ions' polarisation beyond it. The motion and its forces are only those within the cell. By the forces that set off that motion, the phonons' mean energy is 90 meV, and so the Huang–Rhys factor is 17. That makes the band 0.88 eV wide at half its height in the cold, and 0.91 eV at 300 K. The two states' parabolas cross 1.2 eV up, which is the classical barrier to capture without light. Any error in HSE06's gap passes into these energies. This capture is at the level (+1/0), 1.37 eV above the valence-band top and 4.28 eV below the conduction-band bottom. That isn't among the levels above, since the state at a charge of 0 misses being stable by 0.44 eV where it comes nearest. In that state, it has 6 O at 2.46 to 2.72 Å, where Y had 6 O at 2.28 Å, and lies 0.5 Å off the site, and one O atom has moved 1.5 Å off its site, and two O have formed a bond of 1.49 Å.", "HSE06 often makes so wide a gap too narrow, by a few tenths of an eV or, in the widest, by over 2 eV, so levels may lie further from one edge or both than is given, and one just inside the true gap may be missed.", "The search can miss holes that are trapped on separate anions, and the hybrid was given a further start for them only where its notes say so, on one choice of atoms. So a state with several holes may lie lower than any here, by some tenths of an eV or more, which would move or add levels on the valence band's side."], "on DD-RSH-CAM": ["Our DFT code then relaxed the perfect cell and nine of the defect's structures in DD-RSH-CAM, on the same lattice. The perfect cell's atoms moved by up to 0.01 Å, which gained 0.03 eV, and the defect's structures were given the same moves beforehand. The valence-band top and the gap of 7.08 eV are DD-RSH-CAM's by our DFT code for the crystal's own cell, whose atoms were relaxed likewise, but on a k-mesh and with its symmetry kept. That hardly changed the gap. DD-RSH-CAM's share of exact exchange falls from 100% at short range to 27% at long range, which is the inverse of the crystal's electronic permittivity, and is half way between at 0.3 Å.", "At each structure's end our DFT code searched for a lower electronic state, with the net spin free. The atoms were held in that search, so it can miss a state that is lower only once they have moved. For the states that count it found none more than 0.03 eV lower.", "At a charge of +2 the defect was also relaxed from the structure and spin that it first had in HSE06, which gave the state that counts, whose gain on relaxing is from there. At a charge of 0 the defect was also relaxed from this hybrid's state at a charge of −1, with a further hole put on another O nearby, which gave the state that counts, whose gain on relaxing is from there. It takes the larger supercell's change at −1, whatever is said of its own charge. At a charge of +1 the defect was also relaxed from this hybrid's state at a charge of 0, with a further hole put on another O nearby, which gave the state that counts, whose gain on relaxing is from there. It takes the larger supercell's change at 0, whatever is said of its own charge.", "With r²SCAN, VASP also relaxed the states that are stable or nearly so in a larger supercell, of 160 atoms whose images lie 15.0 Å apart, and corrected them likewise. That changed their energies by 0.00 eV at −1 and −0.03 eV at −2. DD-RSH-CAM wasn't run in that cell, and its energies at those charges are given the same changes. Any other charge takes the change of the nearest one that was repeated without a trapped carrier. Where its own hole is spread and not trapped, that state takes the change of the one without it.", "As the Fermi level rises through the gap, the defect's charge goes from +2 to +1, then 0, then −1, then −2. (+2/+1) lies 1.47 eV above the valence-band top and 5.61 eV below the conduction-band bottom. (+1/0) lies 2.00 eV above the valence-band top and 5.08 eV below the conduction-band bottom. (0/−1) lies 2.24 eV above the valence-band top and 4.84 eV below the conduction-band bottom. (−1/−2) lies 2.46 eV above the valence-band top and 4.62 eV below the conduction-band bottom.", "Counting from the valence-band top, the study from r²SCAN's energies, in HSE06's gap of 5.7 eV, has (0/−1) not settled; (−1/−2) at 1.51 eV. That puts (−1/−2) 4.15 eV below HSE06's conduction-band bottom. That study's energy at a charge of −1 isn't plain r²SCAN's, whose self-interaction tends to spread a carrier. The trapped hole's energy is taken from its orbital, as calculated in the same structure without that carrier.", "At a charge of −2, it has 6 O at 2.59 Å, where Y had 6 O at 2.28 Å. At a charge of −1, with one unpaired electron and 86% of the atoms' spin on one O, it has 6 O at 2.55 to 2.63 Å, where Y had 6 O at 2.28 Å. At a charge of 0, with two unpaired electrons and 87% of the atoms' spin on two O, it has 6 O at 2.52 to 2.64 Å, where Y had 6 O at 2.28 Å. At a charge of +1, with three unpaired electrons and 87% of the atoms' spin on three O, it has 6 O at 2.51 to 2.65 Å, where Y had 6 O at 2.28 Å. At a charge of +2, with four unpaired electrons and 86% of the atoms' spin on four O, it has 6 O at 2.51 to 2.62 Å, where Y had 6 O at 2.28 Å.", "The defect's own relaxation in DD-RSH-CAM gained 0.08 eV at +2, 0.48 eV at +1, 0.49 eV at 0, 0.05 eV at −1 and 0.01 eV at −2. With self-interaction taken out, the study in r²SCAN traps a hole 1.51 eV from the valence-band top, at a charge of −1. Methods can differ by half an eV or more on such a carrier, even on one structure.", "At a charge of −1 the defect can capture an electron from the conduction-band bottom, which frees 4.62 eV. The atoms then move, by 2.9 amu^½ Å in mass-weighted distance, and give 1.42 eV to phonons, so the emission peaks at 3.20 eV. Of that relaxation, 0.33 eV is the correction for the cell's size, mostly for the ions' polarisation beyond it. The motion and its forces are only those within the cell. By the forces that set off that motion, the phonons' mean energy is 48 meV, and so the Huang–Rhys factor is 30. That makes the band 0.61 eV wide at half its height in the cold, and 0.72 eV at 300 K. The two states' parabolas cross 1.8 eV up, which is the classical barrier to capture without light. Any error in DD-RSH-CAM's gap passes into these energies. Stiff modes rule the phonons' mean energy, so the Huang–Rhys factor is a lower bound. This hybrid's light, as it's calculated here, wasn't checked against measurement.", "The charge −1 is stable by only 0.11 eV, which is within this method's error, so it may not be stable at all. In our tests on oxides of Zn, Cd or main-group metals, DD-RSH-CAM's gap was usually wider than the measured one, in nine of them by 0.7 eV on average. So this gap may be too wide, and levels may lie nearer one edge or both than is given.", "The search can miss holes that are trapped on separate anions, and the hybrid was given a further start for them only where its notes say so, on one choice of atoms. So a state with several holes may lie lower than any here, by some tenths of an eV or more, which would move or add levels on the valence band's side.", "A further hole began with its spin parallel to the others. "]}, "run_times": ["HSE06 single point, with a search for lower states, in our DFT code, 2 runs (80 atoms): 388 to 453 s each on 8 vCPUs (AMD EPYC, Intel Xeon).", "HSE06 relaxation, with a search for lower states, in our DFT code, 8 runs (80 atoms): 232 to 14,030 s each on 8 vCPUs (AMD EPYC, Intel Xeon).", "HSE06 band edges of the host in our DFT code (40 atoms): 54 s on 16 vCPUs (AMD EPYC).", "HSE06 relaxation of the host's own cell in our DFT code (40 atoms): 318 s on 8 vCPUs (Intel Xeon).", "HSE06 band edges of the host in our DFT code (40 atoms): 151 s on 8 vCPUs (Intel Xeon).", "DD-RSH-CAM single point, with a search for lower states, in our DFT code, 2 runs (80 atoms): 296 to 528 s each on 8 vCPUs (AMD EPYC).", "DD-RSH-CAM relaxation, with a search for lower states, in our DFT code, 10 runs (80 atoms): 414 to 13,052 s each on 8 vCPUs (AMD EPYC, Intel Xeon).", "DD-RSH-CAM band edges of the host in our DFT code (40 atoms): 93 s on 16 vCPUs (AMD EPYC).", "DD-RSH-CAM relaxation of the host's own cell in our DFT code (40 atoms): 278 s on 8 vCPUs (AMD EPYC).", "DD-RSH-CAM band edges of the host in our DFT code (40 atoms): 675 s on 8 vCPUs (Intel Xeon).", "HSE06 single point of a reference in our DFT code, 2 runs (1 to 2 atoms): 16 to 32 s each on 8 vCPUs (AMD EPYC).", "r²SCAN single point, with a search for lower states, in our DFT code, 3 runs (80 atoms): 51 to 194 s each on 8 vCPUs (AMD EPYC, Intel Xeon).", "r²SCAN single point of a reference in our DFT code, 2 runs (1 to 2 atoms): 4 to 11 s each on 8 vCPUs (AMD EPYC, Intel Xeon)."]}